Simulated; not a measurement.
{"formula": "Co2Ni", "space_group": "Cmcm", "property": "magnetic ground state among collinear orders", "method": {"name": "r²SCAN", "program": "dft", "known_error": "On metals of V to Ni other than oxides and halides in our tests, it told rightly whether a magnet has a net moment or is an antiferromagnet in 82 of 96, made strong magnets' net moments 14% too large on average, and gave moments to 13 of 22 that have no magnetic order. Its competing phases and elements may have used one too. Put on one zero, their energies agreed within 0.13 meV per atom in nine of ten, but about one magnetic run in fifty ended in another state."}, "notes": ["The moments are spins alone, and a site's is that within a sphere whose radius is about 0.4 of its atom's shortest bond.", "Moments that are too large can reverse the polarisation's sign, as they do in iron.", "r²SCAN puts the magnetic metals Cr, Fe and Co too low in energy beside many of their compounds, so one that has been made can seem unstable, most of all where that element is among its competing phases.", "In our tests r²SCAN made most magnetic metals' net moments too large, a few by over half. A weak moment can be several times too large, and even a large one may not be real."], "caution": "Some of these results are doubtful; see the notes after them.", "structure": {"cell": {"a": 7.41, "b": 4.304, "c": 3.984}, "sites": [["Co", "8g", 0.1675, 0.1626, 0.25], ["Ni", "4c", 0, 0.6608, 0.25]], "relaxed_in": "r²SCAN", "starting_structure": "a calculated one from the Alexandria database"}, "values": {"magnetic_order": "ferromagnetic", "kind_of_order_is_decided_in_this_method": true, "net_moment_μB_per_formula_unit": 4.3, "magnetisation_T": 1.58, "site_moments_μB": {"Co": 1.94, "Ni": 0.77}, "spin_polarisation_at_fermi_level_percent": -61, "list_of_orders": [{"order": "parallel spins", "energy_meV_per_magnetic_atom": 0}, {"order": "spins opposed in half of the Ni–Ni pairs at 2.43 Å, half of the Co–Co pairs at 2.43 Å, half at 2.46 Å and 1/5 of the Co–Ni pairs at 2.47 Å (0.6 μB on Ni)", "energy_meV_per_magnetic_atom": 174}, {"order": "spins opposed in none of the Ni–Ni pairs at 2.43 Å, none of the Co–Co pairs at 2.43 Å, all at 2.46 Å and 1/5 of the Co–Ni pairs at 2.47 Å", "energy_meV_per_magnetic_atom": 233}]}, "ground_state": {"method": "r²SCAN", "program": "dft", "energy_above_hull_meV_per_atom": 15}, "notes_on_the_results": {"notes": ["By their coarse meshes of k-points, the list's energies can be several meV off.", "The polarisation is averaged over about 0.1 eV, and is negative since it favours the minority spin.", "This is the lowest state found from 16 collinear starts. The list's distances and energies, per Co or Ni atom, are from rougher runs with fewer k-points, on the structure relaxed from parallel spins. With the two compared states relaxed and with the full k-points, the best other state lies 148 meV per Co or Ni atom higher. The list leaves out further states, from +256 up."]}}